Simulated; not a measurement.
{"material": "amorphous SiO₂/largely crystalline HfO₂ with an oxide layer of 75% Lu and 25% Ca", "family": "dipole layers between amorphous silica and largely crystalline hafnia", "design": {"dopant": "Ca", "codopant": "Lu", "share": 75}, "added_cations_1e14_per_cm2": {"Ca": 1.81, "Lu": 5.44}, "method": "Learned potentials made this structure. NEP89 quenched the two films, and PET-MAD relaxed them, and then, with every mass set to 25 u, melted the middle of the stack at 5000 K, held it at 3200 K for 4.5 ps, cooled it to 1400 K in 9 ps and then to 100 K, and relaxed it. r²SCAN at 500 eV (PAW, Γ point, dipole correction) then relaxed it for up to 12 steps, towards 0.12 eV/Å. Atoms tagged 0 stayed where the potentials put them, and those tagged 2 moved as one body. The undoped stacks' and crystalline oxides' values were calculated beforehand in the DFT code, with the same PAW files. A threshold shift is the vacuum step of a blank, which is the same stack with a layer of HfO₂, less this stack's.", "check_against_measurements": "This method missed its check: for six elements, differences between mean shifts were 0.32 V off, where 0.25 was allowed and predicting no change gives 0.44. That supports a large change's direction, and not its size. The other quantities are unchecked. No measured shift was compared for Ca. No measured shift was compared for Lu.", "limits": "There is no silicon channel, gate metal or fixed charge, and the layer was put at the interface by hand. The potentials have no explicit long-range electrostatics. PET-MAD's energies favour large dipoles more than r²SCAN's do, so it probably exaggerates differences between layers. The slab's free faces can set its gap. The melt's height is fixed by an assumed volume for each oxide, which the added thickness mostly repeats.", "note": "This is one small glass. Its step scatters from glass to glass by 0.6 to 1.2 V, depending on the layer, so only the mean of many is a prediction. A state's shares are as the DFT code divides it among the atoms, and another division would give other shares.", "zero_of_the_shifts": "The blank only adds HfO₂ to HfO₂, which should shift nothing, yet its vacuum step lies 0.26 ± 0.05 V from that of the stack with no layer, for an unknown cause. So the zero of these shifts is unsure by about that much, and those from the blank were mostly more negative than the measured ones.", "threshold_shift_of_all_cells_V": {"mean": -0.442, "standard_error": 0.078, "cells": 128, "mean_from_the_stack_with_no_layer": -0.178}, "r2SCAN": {"vacuum_step_hafnia_less_silica_eV": -0.76, "slab_gap_eV": 4.542, "highest_filled_state_shares": {"O": 0.94, "Si": 0.04, "Hf": 0.0, "Lu": 0.01, "Ca": 0.01}, "lowest_empty_state_shares": {"O": 0.4, "Si": 0.0, "Hf": 0.59, "Lu": 0.0, "Ca": 0.0}, "threshold_shift_V": -1.095, "largest_force_left_eV_per_angstrom": 0.117, "dopants": {"Ca": {"effective_coordination_number": 4.75, "oxygen_bond_angstrom": 2.349, "share_of_its_oxygens_on_Si": 0.7, "share_of_its_oxygens_on_Hf": 0.4}, "Lu": {"effective_coordination_number": 5.39, "oxygen_bond_angstrom": 2.224, "share_of_its_oxygens_on_Si": 0.5, "share_of_its_oxygens_on_Hf": 0.61}}, "Si_O_Si_bridges": 41, "oxygens_on_one_Si": 14, "O_O_bonds": 0}, "structure_from_the_learned_potentials": {"cell_angstrom": [10.5, 10.5, 29.0], "elements": "O O O O O O O O O O Si O O Si O Si O Si Si Si O O Si O Si Si O O O O O O O O O Si Si Si Si O O O O Si Si Si Si O O O O O O Si O Si Si Si O Si Si O O O Si O O O O O O O Hf O O Hf O O O Hf Hf O Hf O Hf Hf Hf Hf O Hf O O Hf O O O Hf Hf Hf O O O O O O O O O O O O Hf Hf O Hf Hf O O O Hf O O Hf O O O O O Hf O O O O O O Hf O O Hf O O O O Hf Lu O Lu O Ca Lu Ca O O O Lu O Lu O O Lu O O O", "tags": "0000001010011001100101110011100000010111111100110101001010111010101111111112112222111122112121221122222111122212112212111111212121221221221122221111111111111111111", "positions_angstrom": [[5.554, 1.892, 6.268], [6.562, 4.452, 5.76], [10.26, 9.547, 7.706], [0.335, 1.472, 8.824], [4.855, 10.169, 7.633], [3.696, 0.195, 5.292], [9.13, 5.008, 11.69], [0.95, 10.071, 5.379], [9.615, 7.187, 13.083], [6.982, 8.707, 7.734], [5.445, 3.518, 6.562], [6.595, 10.042, 17.405], [6.326, 1.169, 15.064], [2.313, 3.588, 6.196], [0.058, 5.784, 7.971], [3.438, 6.917, 9.426], [4.437, 3.95, 12.098], [0.138, 5.9, 6.357], [1.889, 1.726, 8.428], [5.037, 5.307, 11.434], [4.656, 7.613, 8.538], [2.458, 5.7, 8.896], [6.38, 10.241, 15.744], [8.16, 3.828, 9.49], [2.177, 0.62, 5.752], [10.296, 10.442, 9.034], [9.311, 2.435, 11.328], [3.056, 9.915, 11.242], [0.341, 4.071, 9.895], [8.821, 9.131, 5.675], [3.919, 3.954, 6.104], [5.776, 3.847, 8.152], [0.394, 7.495, 6.007], [2.238, 0.575, 7.36], [6.264, 9.827, 5.492], [5.969, 10.284, 11.481], [7.304, 8.705, 6.12], [0.818, 1.096, 13.255], [0.875, 5.526, 9.339], [0.489, 2.495, 13.963], [8.922, 0.166, 9.9], [6.198, 5.271, 10.289], [3.954, 6.332, 10.831], [3.205, 0.99, 11.179], [7.601, 5.665, 6.202], [6.919, 4.729, 8.956], [8.891, 0.883, 11.372], [5.67, 6.104, 12.727], [7.612, 5.646, 7.825], [4.808, 1.078, 11.676], [9.173, 5.46, 5.756], [1.48, 8.221, 12.303], [2.057, 3.175, 7.743], [10.387, 9.056, 6.163], [0.694, 9.772, 10.182], [5.102, 0.3, 6.148], [5.16, 5.566, 14.194], [5.566, 8.991, 8.498], [0.856, 5.219, 13.062], [1.83, 8.898, 10.922], [9.359, 3.843, 10.569], [7.103, 7.134, 5.665], [6.114, 4.268, 14.544], [1.957, 2.213, 5.33], [10.342, 6.086, 12.12], [1.336, 4.87, 5.846], [5.843, 9.661, 9.966], [1.901, 7.304, 15.66], [2.069, 1.653, 12.199], [0.439, 6.477, 10.607], [2.892, 1.626, 9.718], [7.311, 0.774, 11.77], [4.631, 3.227, 18.49], [10.015, 0.364, 12.5], [9.933, 7.613, 18.327], [1.314, 7.261, 22.176], [4.986, 4.716, 19.753], [9.928, 4.197, 18.844], [8.314, 5.896, 23.652], [10.064, 4.596, 23.28], [4.817, 2.012, 22.179], [4.817, 5.893, 23.648], [10.174, 6.078, 19.508], [8.277, 1.864, 20.026], [10.002, 0.443, 19.559], [6.894, 5.297, 16.377], [6.562, 9.845, 23.278], [6.567, 4.6, 23.279], [5.692, 6.662, 15.238], [6.594, 0.524, 19.422], [6.563, 8.372, 21.886], [9.939, 1.661, 17.914], [1.313, 2.01, 22.18], [1.423, 6.963, 20.139], [1.313, 8.701, 23.701], [8.312, 0.643, 23.655], [4.822, 8.648, 17.678], [1.235, 8.142, 17.532], [10.062, 9.847, 23.279], [3.065, 3.122, 21.894], [10.064, 3.122, 21.892], [8.311, 8.702, 23.698], [4.818, 3.452, 23.705], [4.801, 9.855, 19.279], [1.337, 1.736, 19.952], [1.576, 4.056, 15.977], [7.24, 4.761, 18.353], [4.811, 0.643, 23.65], [10.064, 8.372, 21.889], [3.064, 8.373, 21.888], [8.267, 3.688, 16.26], [8.314, 7.26, 22.173], [3.142, 5.95, 19.558], [2.88, 9.58, 17.511], [4.813, 7.261, 22.174], [3.065, 4.596, 23.281], [1.383, 5.968, 17.929], [1.315, 5.892, 23.649], [8.383, 6.461, 15.893], [6.46, 6.144, 19.596], [8.317, 6.767, 20.104], [7.53, 9.24, 15.232], [2.825, 5.59, 16.361], [8.321, 9.888, 19.256], [8.315, 3.453, 23.705], [1.103, 9.748, 19.202], [10.062, 5.844, 21.693], [6.452, 2.136, 18.162], [8.314, 2.01, 22.18], [4.669, 1.77, 20.019], [1.314, 3.45, 23.708], [3.057, 0.594, 21.694], [3.08, 1.706, 17.728], [3.064, 5.845, 21.694], [10.06, 0.594, 21.695], [2.894, 0.394, 19.364], [4.814, 8.701, 23.702], [6.561, 0.595, 21.694], [8.363, 3.018, 18.148], [4.771, 7.217, 20.073], [1.311, 0.642, 23.653], [6.566, 5.844, 21.691], [6.567, 3.123, 21.891], [3.063, 9.848, 23.279], [3.113, 0.548, 15.756], [6.445, 7.277, 17.832], [1.163, 3.102, 18.039], [4.644, 4.571, 16.926], [7.281, 7.724, 13.623], [5.512, 2.386, 13.603], [9.94, 4.405, 14.902], [3.579, 7.027, 17.803], [3.653, 2.173, 14.471], [5.982, 9.193, 12.593], [8.382, 8.383, 17.082], [2.765, 4.064, 18.973], [0.669, 8.36, 14.236], [4.806, 9.644, 15.788], [10.435, 8.946, 16.254], [2.347, 3.688, 13.523], [1.49, 0.002, 14.278], [3.569, 5.31, 14.388], [2.401, 8.092, 9.65]]}, "structure_after_r2SCAN": {"cell_angstrom": [10.5, 10.5, 29.0], "elements": "O O O O O O O O O O Si O O Si O Si O Si Si Si O O Si O Si Si O O O O O O O O O Si Si Si Si O O O O Si Si Si Si O O O O O O Si O Si Si Si O Si Si O O O Si O O O O O O O Hf O O Hf O O O Hf Hf O Hf O Hf Hf Hf Hf O Hf O O Hf O O O Hf Hf Hf O O O O O O O O O O O O Hf Hf O Hf Hf O O O Hf O O Hf O O O O O Hf O O O O O O Hf O O Hf O O O O Hf Lu O Lu O Ca Lu Ca O O O Lu O Lu O O Lu O O O", "tags": "0000001010011001100101110011100000010111111100110101001010111010101111111112112222111122112121221122222111122212112212111111212121221221221122221111111111111111111", "positions_angstrom": [[5.554, 1.892, 6.268], [6.562, 4.452, 5.76], [10.26, 9.547, 7.706], [0.335, 1.472, 8.824], [4.855, 10.169, 7.633], [3.696, 0.195, 5.292], [9.167, 5.041, 11.652], [0.95, 10.071, 5.379], [9.647, 7.294, 12.897], [6.982, 8.707, 7.734], [5.445, 3.518, 6.562], [6.679, 10.114, 17.111], [6.436, 1.268, 14.827], [2.313, 3.588, 6.196], [0.058, 5.784, 7.971], [3.403, 6.938, 9.355], [4.484, 4.006, 11.934], [0.138, 5.9, 6.357], [1.889, 1.726, 8.428], [5.021, 5.401, 11.317], [4.656, 7.613, 8.538], [2.473, 5.69, 8.824], [6.483, 10.314, 15.444], [8.143, 3.829, 9.512], [2.177, 0.62, 5.752], [10.296, 10.442, 9.034], [9.333, 2.452, 11.29], [3.133, 9.927, 11.093], [0.367, 4.07, 9.872], [8.821, 9.131, 5.675], [3.919, 3.954, 6.104], [5.776, 3.847, 8.152], [0.394, 7.495, 6.007], [2.238, 0.575, 7.36], [6.264, 9.827, 5.492], [5.979, 10.327, 11.437], [7.304, 8.705, 6.12], [0.835, 1.16, 13.125], [0.904, 5.514, 9.298], [0.52, 2.571, 13.794], [8.914, 0.164, 9.877], [6.188, 5.406, 10.194], [3.873, 6.385, 10.785], [3.244, 1.006, 11.089], [7.601, 5.665, 6.202], [6.919, 4.729, 8.956], [8.892, 0.908, 11.334], [5.7, 6.236, 12.543], [7.612, 5.646, 7.825], [4.834, 1.127, 11.572], [9.173, 5.46, 5.756], [1.599, 8.218, 12.195], [2.057, 3.175, 7.743], [10.387, 9.056, 6.163], [0.712, 9.805, 10.18], [5.102, 0.3, 6.148], [5.211, 5.696, 14.001], [5.566, 8.991, 8.498], [0.913, 5.308, 12.932], [1.89, 8.915, 10.819], [9.383, 3.864, 10.546], [7.103, 7.134, 5.665], [6.182, 4.405, 14.302], [1.957, 2.213, 5.33], [10.382, 6.152, 12.011], [1.336, 4.87, 5.846], [5.881, 9.663, 9.945], [1.957, 7.423, 15.41], [2.076, 1.664, 12.057], [0.452, 6.516, 10.503], [2.955, 1.667, 9.647], [7.31, 0.833, 11.719], [4.723, 3.33, 18.143], [10.019, 0.381, 12.449], [10.03, 7.692, 18.034], [1.403, 7.376, 21.812], [5.059, 4.814, 19.425], [10.008, 4.288, 18.464], [8.402, 6.01, 23.288], [10.153, 4.711, 22.917], [4.905, 2.127, 21.815], [4.905, 6.007, 23.284], [10.268, 6.147, 19.175], [8.378, 1.963, 19.666], [10.107, 0.556, 19.203], [6.997, 5.428, 16.107], [6.651, 9.96, 22.914], [6.656, 4.714, 22.915], [5.746, 6.796, 15.032], [6.689, 0.629, 19.078], [6.651, 8.487, 21.522], [10.04, 1.758, 17.548], [1.402, 2.125, 21.816], [1.52, 7.093, 19.767], [1.402, 8.816, 23.337], [8.401, 0.758, 23.291], [4.919, 8.727, 17.413], [1.336, 8.24, 17.305], [10.151, 9.961, 22.915], [3.154, 3.237, 21.53], [10.153, 3.237, 21.529], [8.4, 8.817, 23.334], [4.906, 3.567, 23.341], [4.913, 9.964, 18.992], [1.425, 1.853, 19.597], [1.688, 4.141, 15.655], [7.315, 4.814, 18.056], [4.899, 0.758, 23.287], [10.153, 8.487, 21.525], [3.153, 8.488, 21.525], [8.324, 3.795, 15.933], [8.402, 7.375, 21.81], [3.238, 6.028, 19.232], [3.006, 9.672, 17.245], [4.902, 7.376, 21.81], [3.154, 4.711, 22.917], [1.449, 6.023, 17.618], [1.404, 6.006, 23.285], [8.482, 6.584, 15.599], [6.552, 6.227, 19.261], [8.406, 6.852, 19.75], [7.681, 9.359, 14.958], [2.896, 5.712, 16.08], [8.439, 9.987, 18.893], [8.404, 3.568, 23.341], [1.206, 9.858, 18.903], [10.15, 5.958, 21.329], [6.534, 2.216, 17.815], [8.403, 2.124, 21.817], [4.754, 1.886, 19.672], [1.402, 3.565, 23.344], [3.145, 0.709, 21.33], [3.191, 1.803, 17.397], [3.153, 5.96, 21.33], [10.148, 0.709, 21.332], [3.008, 0.509, 19.053], [4.902, 8.815, 23.338], [6.65, 0.709, 21.33], [8.452, 3.094, 17.79], [4.861, 7.327, 19.703], [1.4, 0.757, 23.289], [6.654, 5.959, 21.327], [6.656, 3.238, 21.528], [3.151, 9.962, 22.915], [3.24, 0.594, 15.479], [6.547, 7.357, 17.518], [1.255, 3.186, 17.684], [4.727, 4.698, 16.617], [7.362, 7.783, 13.435], [5.617, 2.5, 13.382], [10.011, 4.533, 14.681], [3.634, 7.132, 17.489], [3.756, 2.242, 14.242], [5.95, 9.276, 12.581], [8.485, 8.534, 16.848], [2.858, 4.156, 18.62], [0.672, 8.47, 14.064], [4.925, 9.696, 15.494], [10.534, 9.116, 16.068], [2.403, 3.744, 13.399], [1.553, 0.077, 14.115], [3.623, 5.439, 14.132], [2.361, 8.124, 9.497]]}, "run_times": ["melt and quench of 2 cells with the learned potential PET-MAD, 64 runs (163 atoms): 2,431 to 6,362 s each on 4 vCPUs (AMD EPYC, Intel Xeon).", "r²SCAN relaxation, 128 runs (163 atoms): 152 to 1,458 s each on 16 vCPUs (AMD EPYC, Intel Xeon).", "HSE06 single point, 4 runs (163 atoms): 861 to 1,273 s each on 16 vCPUs (AMD EPYC, Intel Xeon)."]}